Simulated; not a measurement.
{"formula": "HgOs2F11", "space_group": "C2/m", "property": "Mössbauer parameters", "of": {"nucleus": "189Os"}, "method": {"name": "r²SCAN", "program": "dft", "known_error": "These runs use the DFT code's usual PAW data, as the ground state did."}, "notes": ["The parameters are for atoms at rest. Velocities are for the γ ray of 36.2 keV. The coupling is eQVzz, for the ground level's tabulated quadrupole moment Q of +860 mb (Stone, IAEA, INDC(NDS)-0833, 2021). A site's number counts its element's sites in the structure's order.", "The hyperfine field rests on the calculated magnetic order, leaves out its orbital and dipolar parts, which can be as large, and isn't given as a value. It has hardly been tested at this nucleus, and may be several times off.", "The isomer shift is against a source of ¹⁸⁹Ir, from the density at the nucleus by a straight line that is fitted to the measured shifts of 5 sites. So few sites, none of them in an alloy, make the known error itself unsure, and three of them are complex ions, which we calculated in salts of our own choice. We haven't compared this nucleus's calculated couplings with measured ones.", "Spin–orbit coupling is left out, which can move the gradients at and beside Hg and Os. In our tests it moved some heavy elements' by next to nothing, and Bi's in Bi₂Se₃ by over half.", "The gradients are those of the magnetic state, whose order, uneven filling of the orbitals or slight distortion can give a site a gradient or an asymmetry that the structure's symmetry forbids.", "The gradient at Os depends on how its open d shell is filled, which spin–orbit coupling, left out here, can change. In our tests on four salts of Fe with nearly degenerate d orbitals, the splittings were mostly 1.6 to 3 times too large.", "The remaining notes are on the crystal's structure and ground state.", "The magnetic orders were compared without spin–orbit coupling, which is strong on Os, and can change which is lowest.", "r²SCAN can choose the wrong magnetic order, or give one to a crystal that really has none."], "caution": "The crystal's structure or ground state is in some doubt; see the notes after the results.", "values": {"sites": {"Os1": {"isomer_shift_mm_per_s": 0.38, "quadrupole_coupling_mm_per_s": 17.93, "Vzz_1e21_V_per_m2": 25.2, "asymmetry": 0.05, "Vzz_axis": "towards a neighbouring F", "contact_hyperfine_field_T": null}, "Os2": {"isomer_shift_mm_per_s": 0.37, "quadrupole_coupling_mm_per_s": 17.97, "Vzz_1e21_V_per_m2": 25.2, "asymmetry": 0, "Vzz_axis": "towards a neighbouring F", "contact_hyperfine_field_T": null}}, "mean_isomer_shift_mm_per_s": 0.37}, "structure": {"cell": {"a": 13.115, "b": 10.727, "c": 9.168, "beta": 134.32}, "sites": [["Hg", "4g", 0, 0.2465, 0], ["Os", "4i", 0.1672, 0, 0.5294], ["Os", "4i", 0.3331, 0, 0.1954], ["F", "2c", 0, 0, 0.5], ["F", "2d", 0, 0.5, 0.5], ["F", "4i", 0.1792, 0, 0.919], ["F", "4i", 0.32, 0, 0.5578], ["F", "8j", 0.0744, 0.1258, 0.3298], ["F", "8j", 0.0758, 0.375, 0.8229], ["F", "8j", 0.245, 0.377, 0.2671], ["F", "8j", 0.2461, 0.1235, 0.2244]], "relaxed_in": "r²SCAN", "starting_structure": "a calculated one from the Alexandria database"}, "ground_state": {"method": "r²SCAN", "program": "dft", "energy_above_hull_meV_per_atom": 32, "magnetic_order": "antiferromagnetic"}, "notes_on_the_results": {"notes": ["At Os1 the calculation gives a contact hyperfine field of size 135.4 T.", "At Os2 the calculation gives a contact hyperfine field of size 131.0 T.", "By Löwdin's projections in the DFT code, Os1's d orbitals hold 5.37 electrons, and dxy + dx²−y² − (dxz + dyz)/2 − dz² is +0.03, with z along the axis of Vzz; Os2's d orbitals hold 5.37 electrons, and dxy + dx²−y² − (dxz + dyz)/2 − dz² is +0.04, with z along the axis of Vzz. These counts move charge from anions to cations, so they compare only between sites with like neighbours, and to about 0.03 electron. A positive imbalance makes Vzz more positive, but uneven p orbitals, which aren't counted, often outweigh it.", "The remaining notes are on the crystal's structure and ground state.", "The crystal's relaxation began in space group I4/mcm with 28 atoms in the primitive cell, and didn't keep that symmetry.", "Against the structure on which the magnetic orders were first compared, the lowest one's relaxation strains the crystal by up to 1.2% and shifts atoms by up to 0.40 Å.", "Without a U, the gap in r²SCAN of a compound with moments on an open d shell can be several times too narrow."]}, "run_times": {"this_property": ["r²SCAN single point with electric field gradients (56 atoms, 48 k-points, spin-polarised): 2.8 min on 16 vCPUs (Intel Xeon).", "r²SCAN single point (56 atoms, 48 k-points, spin-polarised): 3.1 min on 16 vCPUs (Intel Xeon).", "Together these used 94 vCPU-minutes."]}}